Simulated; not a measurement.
{"formula": "La2Y2CBi2", "space_group": "I4/mmm", "property": "orbital make-up of the electronic states", "method": {"name": "r²SCAN+rVV10, with Löwdin's projections of the states", "program": "our DFT code", "known_error": "In our tests on 61 crystals, our DFT code and VASP agreed within 0.05 eV on a centre and 1 point on a share nine times in ten, but another choice of orbitals often changes a share by 10 to 60% of itself, and typically moves a centre by 0.1 eV, or by 0.3 for an early metal's d and 0.7 for a metal's p."}, "notes": ["Our DFT code projects the states on free atoms' orbitals, made orthogonal by Löwdin's method, and our own script averages over energy, so counts and shares are approximate.", "A shell's centre is the mean energy of the middle 80% of its filled states, over all its element's atoms, and its marks are the means around their 10% and 90% points. Its count includes its share of the bonds, so a formally empty shell has one too.", "Densities of states are of both spins, and are converged to about 5%, except beside narrow peaks and in dips. Those at the Fermi level are averaged over about 0.1 eV, so beside a steep edge they take in its tail.", "The rest of the states lies in shells that aren't named, such as most elements' outer s, or in no orbital, as between the atoms. Most metals' empty p shells aren't projected on, so their neighbours' counts and shares take in part of that weight.", "The d shells of La and Y are wide enough to take in part of the neighbours' states, so their weight in the filled states and at the Fermi level can be too high.", "The f shell of La is empty in the free atom, so its count is mixed in from other states, and its weight in the filled states and at the Fermi level depends much on the projection.", "These states are calculated without spin–orbit coupling, which would split Bi 6p."], "caution": "The crystal's structure or ground state is in some doubt; see the notes after the results.", "structure": {"cell": {"a": 4.866, "c": 16.763}, "sites": [["La", "4e", 0, 0, 0.1609], ["Y", "4c", 0, 0.5, 0], ["C", "2a", 0, 0, 0], ["Bi", "4e", 0, 0, 0.3645]], "relaxed_in": "r²SCAN+rVV10", "starting_structure": "a calculated one from the Alexandria database"}, "values": {"filled_shells": {"La 5d": {"electrons_per_atom": 2.1, "centre_eV": null, "lower_mark_eV": null, "upper_mark_eV": -0.2}, "La 4f": {"electrons_per_atom": 0.2, "centre_eV": -1.83, "lower_mark_eV": -4.4, "upper_mark_eV": -0.1}, "Y 4d": {"electrons_per_atom": 2.0, "centre_eV": null, "lower_mark_eV": null, "upper_mark_eV": -0.5}, "C 2p": {"electrons_per_atom": 3.2, "centre_eV": -2.37, "lower_mark_eV": -3.8, "upper_mark_eV": -1.5}, "Bi 6s": {"electrons_per_atom": 1.6, "centre_eV": -11.34, "lower_mark_eV": -11.5, "upper_mark_eV": -11.0}, "Bi 6p": {"electrons_per_atom": 3.7, "centre_eV": -2.9, "lower_mark_eV": -4.0, "upper_mark_eV": -2.1}}, "states_at_the_fermi_level_per_eV_per_atom": 0.76, "mean_states_per_eV_per_atom_in_ranges_from_the_fermi_level": {"−1.5 to 0 eV": 0.25, "−0.3 to 0 eV": 0.61, "0 to 0.3 eV": 0.84, "0 to 1.5 eV": 1.07}, "shares_at_the_fermi_level_percent": {"La 5d": 51, "Y 4d": 34, "La 4f": 5, "Bi 6p": 3, "C 2p": 2, "the rest": 5}, "states_at_the_fermi_level_per_eV_per_atom_of_its_element": {"La 5d": 1.36, "La 4f": 0.13, "Y 4d": 0.91, "C 2p": 0.12, "Bi 6s": 0.007, "Bi 6p": 0.078}}, "ground_state": {"method": "r²SCAN+rVV10", "program": "our DFT code", "energy_above_hull_meV_per_atom": 0, "magnetic_order": "ferromagnetic", "kind_of_order_is_decided_in_this_method": false}, "notes_on_the_results": {"notes": ["Part of La 5d lies far down, among the s bands, which pull its lower mark down to −6.9 eV, and can pull its centre too, which comes out at −2.22 eV, so neither is given as a value.", "Part of Y 4d lies far down, among the s bands, which pull its lower mark down to −8.3 eV, and can pull its centre too, which comes out at −2.82 eV, so neither is given as a value.", "Energies are from the Fermi level, and states are counted down to −12 eV, or −17 for La 5d, Y 4d, C 2p, Bi 6s and Bi 6p. A shell may have gaps between its marks, so its centre is a mean and needn't be a level. Weight in a distant band can pull a mark far out, and the centre too.", "Within 1.5 eV of the Fermi level the density of states, per eV and atom and averaged over about 0.1 eV, is highest (2.68) at the upper end of that range. Within 1.5 eV of the Fermi level it is lowest (0.055) at −0.85 eV.", "The remaining notes are on the crystal's structure and ground state.", "The magnetic order is undecided, since the lowest states are too close to rank with confidence. DFT often gives a metal weak moments that the real one lacks, so this one's may not be real."]}, "run_times": {"this_property": ["Our DFT code, r²SCAN+rVV10 single point with density of states, 2 runs (7 atoms, 14×14×14 k-mesh for the density of states, spin-polarised): 63 s (8×8×8 k-mesh) and 84 s (12×12×12 k-mesh) on 16 vCPUs (AMD EPYC)."]}}